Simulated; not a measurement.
{"formula": "Y4BiSe2", "space_group": "Cmcm", "property": "orbital make-up of the electronic states", "method": {"name": "r²SCAN+rVV10, with Löwdin's projections of the states", "program": "our DFT code", "known_error": "In our tests on 61 crystals, our DFT code and VASP agreed within 0.05 eV on a centre and 1 point on a share nine times in ten, but another choice of orbitals often changes a share by 10 to 60% of itself, and typically moves a centre by 0.1 eV, or by 0.3 for an early metal's d and 0.7 for a metal's p."}, "notes": ["Our DFT code projects the states on free atoms' orbitals, made orthogonal by Löwdin's method, and our own script averages over energy, so counts and shares are approximate.", "A shell's centre is the mean energy of the middle 80% of its filled states, over all its element's atoms, and its marks are the means around their 10% and 90% points. Its count includes its share of the bonds, so a formally empty shell has one too.", "Energies are from the Fermi level, and states are counted down to −17 eV. A shell may have gaps between its marks, so its centre is a mean and needn't be a level. Weight in a distant band can pull a mark far out, and the centre too.", "Densities of states are of both spins, and are converged to about 5%, except beside narrow peaks and in dips. Those at the Fermi level are averaged over about 0.1 eV, so beside a steep edge they take in its tail.", "The rest of the states lies in shells that aren't named, such as most elements' outer s, or in no orbital, as between the atoms. Most metals' empty p shells aren't projected on, so their neighbours' counts and shares take in part of that weight.", "The d shell of Y is wide enough to take in part of the neighbours' states, so its weight in the filled states and at the Fermi level can be too high.", "These states are calculated without spin–orbit coupling, which would split Bi 6p and Se 4p."], "values": {"filled_shells": {"Y 4d": {"electrons_per_atom": 2.2, "centre_eV": -2.56, "lower_mark_eV": null, "upper_mark_eV": -0.3}, "Bi 6s": {"electrons_per_atom": 1.6, "centre_eV": -11.49, "lower_mark_eV": -11.7, "upper_mark_eV": -11.0}, "Bi 6p": {"electrons_per_atom": 3.8, "centre_eV": -3.04, "lower_mark_eV": -4.1, "upper_mark_eV": -2.1}, "Se 4p": {"electrons_per_atom": 4.5, "centre_eV": -5.17, "lower_mark_eV": -6.0, "upper_mark_eV": -4.2}}, "states_at_the_fermi_level_per_eV_per_atom": 0.45, "mean_states_per_eV_per_atom_in_ranges_from_the_fermi_level": {"−1.5 to 0 eV": 0.49, "−0.3 to 0 eV": 0.5, "0 to 0.3 eV": 0.52, "0 to 1.5 eV": 0.65}, "shares_at_the_fermi_level_percent": {"Y 4d": 84, "Se 4p": 3, "Bi 6p": 2, "the rest": 11}, "states_at_the_fermi_level_per_eV_per_atom_of_its_element": {"Y 4d": 0.66, "Bi 6s": 0.013, "Bi 6p": 0.048, "Se 4p": 0.047}}, "structure": {"cell": {"a": 4.153, "b": 13.24, "c": 13.691}, "sites": [["Y", "4a", 0, 0, 0], ["Y", "4c", 0, 0.433, 0.25], ["Y", "8f", 0, 0.2672, 0.6195], ["Bi", "4c", 0, 0.1073, 0.25], ["Se", "8f", 0, 0.366, 0.0592]], "relaxed_in": "r²SCAN+rVV10", "starting_structure": "a calculated one from the Alexandria database"}, "ground_state": {"method": "r²SCAN+rVV10", "program": "our DFT code", "energy_above_hull_meV_per_atom": 21, "magnetic_order": "none"}, "notes_on_the_results": {"notes": ["Part of Y 4d lies far down, among the s bands, which pull its lower mark down to −8.5 eV, so that isn't given as a value.", "Within 1.5 eV of the Fermi level the density of states, per eV and atom and averaged over about 0.1 eV, is highest (0.87) at +1.40 eV. Within 1.5 eV of the Fermi level it is lowest (0.068) at −1.35 eV."]}, "run_times": {"this_property": ["Our DFT code, r²SCAN+rVV10 single point with density of states (14 atoms, 243 k-points, 1,445-point k-mesh for the density of states): 76 s on 16 vCPUs (AMD EPYC)."]}}